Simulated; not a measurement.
{"series": "Responses to fields and strains: AlN with n B on cation sites, in a cell of 48 formula units, as a film at -1% strain", "what_changes": "the number n", "about": "These values are gathered from the members' own records, and the series may have further members that aren't given here. A pair of members is compared in the methods that have both. The methods disagree on it if two put it in opposite orders, each by more than any stated margin, and it's otherwise too close to tell if one is within that margin. Signs are counted likewise. A percentage is null where the mean size is within the margin. Agreement between methods doesn't show that they're right.", "quantities": [{"quantity": "the wurtzite phase's static permittivity along c", "methods_and_checks": ["DFT, for one domain at 0 K, from structures that the learned potential PET-MAD proposed. Each functional has its own relaxations. Against measurements, the static permittivity of stress-free cells in r²SCAN+rVV10 had errors of −35 to +15% (9 values) in AlN and its alloys."], "members": [{"member": "n = 0 (Al48N48)", "r²SCAN+rVV10": 8.97, "r²SCAN": 9.0, "PBEsol": 9.59, "LDA": 9.34}, {"member": "n = 2 (Al46B2N48)", "r²SCAN+rVV10": 9.17, "r²SCAN": 9.2, "PBEsol": 9.75, "LDA": 9.49}, {"member": "n = 4 (Al44B4N48)", "r²SCAN+rVV10": 9.49, "r²SCAN": 9.54, "PBEsol": 10.01, "LDA": 9.72}, {"member": "n = 8 (Al40B8N48)", "r²SCAN+rVV10": 10.2, "r²SCAN": 10.4, "PBEsol": 10.46, "LDA": 10.1}], "agreement": {"margin": 0.05, "all methods": {"on_each_member's_sign": {"agree": 4, "disagree": 0}, "on_each_pair's_order": {"agree": 6, "disagree": 0}}, "r²SCAN against r²SCAN+rVV10": {"on_each_member's_sign": {"agree": 4, "disagree": 0}, "on_each_pair's_order": {"agree": 6, "disagree": 0}, "mean_difference": 0.0775, "mean_absolute_difference_as_percent_of_the_mean_size": 0.8, "mean_absolute_difference_in_changes_between_members_as_percent_of_their_mean_size": 13.2}, "PBEsol against r²SCAN+rVV10": {"on_each_member's_sign": {"agree": 4, "disagree": 0}, "on_each_pair's_order": {"agree": 6, "disagree": 0}, "mean_difference": 0.495, "mean_absolute_difference_as_percent_of_the_mean_size": 5.2, "mean_absolute_difference_in_changes_between_members_as_percent_of_their_mean_size": 28.4}, "LDA against r²SCAN+rVV10": {"on_each_member's_sign": {"agree": 4, "disagree": 0}, "on_each_pair's_order": {"agree": 6, "disagree": 0}, "mean_difference": 0.205, "mean_absolute_difference_as_percent_of_the_mean_size": 2.7, "mean_absolute_difference_in_changes_between_members_as_percent_of_their_mean_size": 37.4}}}, {"quantity": "the wurtzite phase's e33, in C/m²", "methods_and_checks": ["DFT, for one domain at 0 K, from structures that the learned potential PET-MAD proposed. Each functional has its own relaxations. Against measurements, the constants e of stress-free cells in r²SCAN+rVV10 had errors of −13 to +24% (14 values) in AlN and its alloys."], "members": [{"member": "n = 0 (Al48N48)", "r²SCAN+rVV10": 1.34, "r²SCAN": 1.29, "PBEsol": 1.4, "LDA": 1.46}, {"member": "n = 2 (Al46B2N48)", "r²SCAN+rVV10": 1.28, "r²SCAN": 1.23, "PBEsol": 1.36, "LDA": 1.43}, {"member": "n = 4 (Al44B4N48)", "r²SCAN+rVV10": 1.16, "r²SCAN": 1.1, "PBEsol": 1.29, "LDA": 1.36}, {"member": "n = 8 (Al40B8N48)", "r²SCAN+rVV10": 0.75, "r²SCAN": 0.59, "PBEsol": 1.05, "LDA": 1.16}], "agreement": {"margin": 0.015, "all methods": {"on_each_member's_sign": {"agree": 4, "disagree": 0}, "on_each_pair's_order": {"agree": 6, "disagree": 0}}, "r²SCAN against r²SCAN+rVV10": {"on_each_member's_sign": {"agree": 4, "disagree": 0}, "on_each_pair's_order": {"agree": 6, "disagree": 0}, "mean_difference": -0.08, "mean_absolute_difference_as_percent_of_the_mean_size": 7.1, "mean_absolute_difference_in_changes_between_members_as_percent_of_their_mean_size": 18.0}, "PBEsol against r²SCAN+rVV10": {"on_each_member's_sign": {"agree": 4, "disagree": 0}, "on_each_pair's_order": {"agree": 6, "disagree": 0}, "mean_difference": 0.143, "mean_absolute_difference_as_percent_of_the_mean_size": 12.6, "mean_absolute_difference_in_changes_between_members_as_percent_of_their_mean_size": 40.7}, "LDA against r²SCAN+rVV10": {"on_each_member's_sign": {"agree": 4, "disagree": 0}, "on_each_pair's_order": {"agree": 6, "disagree": 0}, "mean_difference": 0.22, "mean_absolute_difference_as_percent_of_the_mean_size": 19.4, "mean_absolute_difference_in_changes_between_members_as_percent_of_their_mean_size": 48.7}}}, {"quantity": "the wurtzite phase's d33 with its plane clamped, in pm/V", "methods_and_checks": ["DFT, for one domain at 0 K, from structures that the learned potential PET-MAD proposed. Each functional has its own relaxations. Against measurements, the constants d of stress-free cells in r²SCAN+rVV10 had errors of −22 to +28% (9 values) in AlN and its alloys."], "members": [{"member": "n = 0 (Al48N48)", "r²SCAN+rVV10": 3.23, "r²SCAN": 3.13, "PBEsol": 3.67, "LDA": 3.65}, {"member": "n = 2 (Al46B2N48)", "r²SCAN+rVV10": 3.03, "r²SCAN": 2.92, "PBEsol": 3.49, "LDA": 3.48}, {"member": "n = 4 (Al44B4N48)", "r²SCAN+rVV10": 2.74, "r²SCAN": 2.62, "PBEsol": 3.27, "LDA": 3.29}, {"member": "n = 8 (Al40B8N48)", "r²SCAN+rVV10": 1.81, "r²SCAN": 1.45, "PBEsol": 2.62, "LDA": 2.73}], "agreement": {"margin": 0.05, "all methods": {"on_each_member's_sign": {"agree": 4, "disagree": 0}, "on_each_pair's_order": {"agree": 6, "disagree": 0}}, "r²SCAN against r²SCAN+rVV10": {"on_each_member's_sign": {"agree": 4, "disagree": 0}, "on_each_pair's_order": {"agree": 6, "disagree": 0}, "mean_difference": -0.173, "mean_absolute_difference_as_percent_of_the_mean_size": 6.4, "mean_absolute_difference_in_changes_between_members_as_percent_of_their_mean_size": 17.4}, "PBEsol against r²SCAN+rVV10": {"on_each_member's_sign": {"agree": 4, "disagree": 0}, "on_each_pair's_order": {"agree": 6, "disagree": 0}, "mean_difference": 0.56, "mean_absolute_difference_as_percent_of_the_mean_size": 20.7, "mean_absolute_difference_in_changes_between_members_as_percent_of_their_mean_size": 25.9}, "LDA against r²SCAN+rVV10": {"on_each_member's_sign": {"agree": 4, "disagree": 0}, "on_each_pair's_order": {"agree": 6, "disagree": 0}, "mean_difference": 0.585, "mean_absolute_difference_as_percent_of_the_mean_size": 21.6, "mean_absolute_difference_in_changes_between_members_as_percent_of_their_mean_size": 35.2}}}, {"quantity": "the wurtzite phase's thickness coupling kt², in %", "methods_and_checks": ["DFT, for one domain at 0 K, from structures that the learned potential PET-MAD proposed. Each functional has its own relaxations. Against measurements, the coupling of stress-free cells in r²SCAN+rVV10 had errors of −4 to +94% (7 values) in AlN and its alloys."], "members": [{"member": "n = 0 (Al48N48)", "r²SCAN+rVV10": 5.2, "r²SCAN": 4.8, "PBEsol": 5.7, "LDA": 6.1}, {"member": "n = 2 (Al46B2N48)", "r²SCAN+rVV10": 4.6, "r²SCAN": 4.2, "PBEsol": 5.2, "LDA": 5.6}, {"member": "n = 4 (Al44B4N48)", "r²SCAN+rVV10": 3.6, "r²SCAN": 3.3, "PBEsol": 4.5, "LDA": 4.9}, {"member": "n = 8 (Al40B8N48)", "r²SCAN+rVV10": 1.5, "r²SCAN": 0.9, "PBEsol": 2.9, "LDA": 3.4}], "agreement": {"margin": 0.15, "all methods": {"on_each_member's_sign": {"agree": 4, "disagree": 0}, "on_each_pair's_order": {"agree": 6, "disagree": 0}}, "r²SCAN against r²SCAN+rVV10": {"on_each_member's_sign": {"agree": 4, "disagree": 0}, "on_each_pair's_order": {"agree": 6, "disagree": 0}, "mean_difference": -0.425, "mean_absolute_difference_as_percent_of_the_mean_size": 11.4, "mean_absolute_difference_in_changes_between_members_as_percent_of_their_mean_size": 7.4}, "PBEsol against r²SCAN+rVV10": {"on_each_member's_sign": {"agree": 4, "disagree": 0}, "on_each_pair's_order": {"agree": 6, "disagree": 0}, "mean_difference": 0.85, "mean_absolute_difference_as_percent_of_the_mean_size": 22.8, "mean_absolute_difference_in_changes_between_members_as_percent_of_their_mean_size": 24.8}, "LDA against r²SCAN+rVV10": {"on_each_member's_sign": {"agree": 4, "disagree": 0}, "on_each_pair's_order": {"agree": 6, "disagree": 0}, "mean_difference": 1.27, "mean_absolute_difference_as_percent_of_the_mean_size": 34.2, "mean_absolute_difference_in_changes_between_members_as_percent_of_their_mean_size": 27.3}}}, {"quantity": "the wurtzite phase's C33, in GPa", "methods_and_checks": ["DFT, for one domain at 0 K, from structures that the learned potential PET-MAD proposed. Each functional has its own relaxations. Against measurements, the stiffness of stress-free cells in r²SCAN+rVV10 had errors of −16 to +14% (19 values) in AlN and its alloys."], "members": [{"member": "n = 0 (Al48N48)", "r²SCAN+rVV10": 414.0, "r²SCAN": 413.0, "PBEsol": 383.0, "LDA": 401.0}, {"member": "n = 2 (Al46B2N48)", "r²SCAN+rVV10": 421.0, "r²SCAN": 420.0, "PBEsol": 391.0, "LDA": 410.0}, {"member": "n = 4 (Al44B4N48)", "r²SCAN+rVV10": 423.0, "r²SCAN": 420.0, "PBEsol": 395.0, "LDA": 414.0}, {"member": "n = 8 (Al40B8N48)", "r²SCAN+rVV10": 417.0, "r²SCAN": 406.0, "PBEsol": 401.0, "LDA": 423.0}], "agreement": {"margin": 1.5, "all methods": {"on_each_member's_sign": {"agree": 4, "disagree": 0}, "on_each_pair's_order": {"agree": 2, "disagree": 3, "too_close_to_tell": 1}}, "r²SCAN against r²SCAN+rVV10": {"on_each_member's_sign": {"agree": 4, "disagree": 0}, "on_each_pair's_order": {"agree": 4, "disagree": 1, "too_close_to_tell": 1}, "mean_difference": -4.0, "mean_absolute_difference_as_percent_of_the_mean_size": 1.0, "mean_absolute_difference_in_changes_between_members_as_percent_of_their_mean_size": 103.2}, "PBEsol against r²SCAN+rVV10": {"on_each_member's_sign": {"agree": 4, "disagree": 0}, "on_each_pair's_order": {"agree": 4, "disagree": 2}, "mean_difference": -26.2, "mean_absolute_difference_as_percent_of_the_mean_size": 6.3, "mean_absolute_difference_in_changes_between_members_as_percent_of_their_mean_size": 151.6}, "LDA against r²SCAN+rVV10": {"on_each_member's_sign": {"agree": 4, "disagree": 0}, "on_each_pair's_order": {"agree": 4, "disagree": 2}, "mean_difference": -6.75, "mean_absolute_difference_as_percent_of_the_mean_size": 2.3, "mean_absolute_difference_in_changes_between_members_as_percent_of_their_mean_size": 190.3}}}]}